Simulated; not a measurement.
{"formula": "Pd2InSn2", "space_group": "Pmmn", "property": "Bader charges", "method": {"name": "r²SCAN, with Bader's analysis of the density", "program": "our DFT code", "known_error": "In our tests on over 100 crystals, our DFT code's and VASP's mean charges of an element differed by 0.01 e in the median, and by about 0.3 e at most, in perchlorates, where our DFT code's match a calculation with all the electrons."}, "notes": ["Sites are numbered by element in the order of the structure's list, and are given only where an element's atoms differ by 0.05 e or more.", "A Bader charge is not an oxidation state: in a salt it's usually smaller, and in an alloy it also counts how the atoms share the space.", "Our own script averages the atoms' charges, and gives any maximum of the density on a bond between two like atoms of a non-metal or metalloid to those atoms.", "Electrons between the atoms, as in an electride, count as an atom's unless the density has a maximum there.", "The values leave out spin–orbit coupling."], "values": {"mean_charges_e": {"Pd": -0.69, "In": 0.56, "Sn": 0.41}, "charges_of_unlike_sites_e": {"Pd1": -0.61, "Pd2": -0.77}, "mean_basin_volumes_Å3": {"Pd": 19.8, "In": 19.0, "Sn": 22.3}}, "structure": {"origin_choice": 2, "cell": {"a": 4.614, "b": 4.656, "c": 9.604}, "sites": [["Pd", "2a", 0.25, 0.25, 0.0029], ["Pd", "2a", 0.25, 0.25, 0.6623], ["In", "2b", 0.25, 0.75, 0.8262], ["Sn", "2b", 0.25, 0.75, 0.17], ["Sn", "2b", 0.25, 0.75, 0.5029]], "relaxed_in": "r²SCAN", "starting_structure": "a calculated one from the Alexandria database"}, "ground_state": {"method": "r²SCAN", "program": "our DFT code", "energy_above_hull_meV_per_atom": 62, "magnetic_order": "none"}, "run_times": {"this_property": ["Our DFT code, r²SCAN single point with Bader charges (10 atoms, 448 k-points): 26 s on 4 vCPUs (AMD EPYC)."]}}